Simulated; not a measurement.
{"formula": "SiAs2", "space_group": "Pbam", "property": "Seebeck coefficient against doping and temperature", "of": {"carriers": "holes"}, "method": {"name": "Boltzmann equation at a constant relaxation time, on HSE06's bands with spin–orbit coupling, as our own script fitted them to its levels and r²SCAN's", "program": "The DFT code and BoltzTraP2 26.3.1", "known_error": "In our only tests with gaps over 1 eV in r²SCAN, on three oxides and TiCoSb, whose gaps reach 2.2 eV, it fell short of all 14 measured coefficients, typically by a third. Our checks add no k-points between the lines that a note describes, so a value can occasionally be off by several times what they show, above all where many bands cross near an edge, as in a supercell."}, "notes": ["Each mass is that of one parabolic band with as many holes and the same conductivity or Seebeck coefficient.", "The values without an axis are for grains of all orientations side by side.", "While one sign of carrier conducts, the coefficient depends on how the relaxation time changes with energy, and not on its length. The second set of values has scattering in proportion to the density of states, which in doped crystals missed measurements by more, nearly always falling short, and sometimes had the wrong sign.", "Doping only moves the Fermi level in the static crystal's bands, which is crude at 10²¹ per cm³. Phonon drag and polarons are left out, and whether the crystal can be so doped or so heated isn't calculated.", "The remaining notes are on the crystal's structure and ground state.", "The gap in r²SCAN+rVV10 is typically 20 to 30% too narrow, by our tests."], "structure": {"cell": {"a": 10.171, "b": 15.047, "c": 3.65}, "sites": [["Si", "4g", 0.0918, 0.1462, 0], ["Si", "4h", 0.1897, 0.7641, 0.5], ["As", "4g", 0.1671, 0.2942, 0], ["As", "4g", 0.2277, 0.5449, 0], ["As", "4h", 0.0472, 0.8896, 0.5], ["As", "4h", 0.0983, 0.6141, 0.5]], "relaxed_in": "r²SCAN+rVV10", "starting_structure": "a calculated one from the Materials Project"}, "values": {"net_doping_per_cm3": [1e+18, 1e+19, 1e+20, 1e+21], "seebeck_coefficient_microvolt_per_K": {"300 K": [432, 240, 97, 29], "600 K": [552, 357, 185, 60], "900 K": [625, 428, 241, 88]}, "seebeck_coefficient_with_scattering_by_density_of_states_microvolt_per_K": {"300 K": [372, 182, 29, 29], "600 K": [465, 269, 92, 40], "900 K": [532, 335, 150, 48]}, "seebeck_coefficient_by_axis_microvolt_per_K": {"a": {"300 K": [423, 231, 80, 1], "600 K": [524, 328, 151, 29], "900 K": [587, 390, 202, 59]}, "b": {"300 K": [null, 264, null, 30], "600 K": [595, 399, null, 60], "900 K": [656, 459, 267, 85]}, "c": {"300 K": [445, 254, 117, 48], "600 K": [587, 392, 221, 82], "900 K": [664, 468, 280, 111]}}, "conductivity_over_relaxation_time_1e18_per_ohm_m_s": {"300 K": [0.057, 0.56, 4.7, 26], "600 K": [0.045, 0.44, 3.9, 24], "900 K": [0.036, 0.35, 3.3, 23]}, "conductivity_over_relaxation_time_by_axis_1e18_per_ohm_m_s": {"a": {"300 K": [0.11, 1.1, 8.3, 23], "600 K": [0.078, 0.76, 6.1, 22], "900 K": [0.053, 0.52, 4.5, 21]}, "b": {"300 K": [null, 0.24, 2.6, 23], "600 K": [0.025, 0.25, null, 21], "900 K": [0.024, 0.24, 2.3, 19]}, "c": {"300 K": [0.034, 0.34, 3.3, 30], "600 K": [0.033, 0.33, 3.2, 30], "900 K": [0.031, 0.31, 3.1, 29]}}, "undoped_seebeck_coefficient_microvolt_per_K": {"900 K": -224}, "undoped_seebeck_coefficient_with_scattering_by_density_of_states_microvolt_per_K": {"900 K": null}, "undoped_seebeck_coefficient_by_axis_microvolt_per_K": {"a": {"900 K": 418}, "b": {"900 K": null}, "c": {"900 K": -628}}, "undoped_conductivity_over_relaxation_time_1e18_per_ohm_m_s": {"900 K": 0.00078}, "undoped_conductivity_over_relaxation_time_by_axis_1e18_per_ohm_m_s": {"a": {"900 K": 0.00065}, "b": {"900 K": 0.0004}, "c": {"900 K": 0.0013}}, "undoped_carriers_of_each_sign_per_cm3": {"900 K": 8900000000000000.0}, "fermi_level_below_the_valence_band_top_eV": {"300 K": [-0.06, 0.0, 0.11, 0.3], "600 K": [-0.2, -0.08, 0.07, 0.29], "900 K": [-0.36, -0.18, 0.01, 0.28]}, "conductivity_mass_in_electron_masses": {"300 K": [0.49, 0.5, 0.6, 1.1], "600 K": [0.63, 0.64, 0.72, 1.2], "900 K": [0.79, 0.8, 0.86, 1.2]}, "seebeck_mass_in_electron_masses": {"300 K": [0.62, 0.63, 0.75, 0.95], "600 K": [0.79, 0.8, 0.91, 1.0], "900 K": [0.92, 0.93, 0.98, 1.0]}, "highest_power_factor_over_relaxation_time_1e10_W_per_m_K2_s": {"300 K": 6.2, "600 K": 15, "900 K": 24}, "doping_at_that_power_factor_per_cm3": {"300 K": 4e+20, "600 K": 3e+20, "900 K": 3e+20}, "seebeck_coefficient_at_that_power_factor_microvolt_per_K": {"300 K": 68, "600 K": 128, "900 K": 155}, "with_a_coefficient_of_at_least_100_microvolt_per_K": {"highest_power_factor_over_relaxation_time_1e10_W_per_m_K2_s": {"300 K": 4.5}, "doping_at_that_power_factor_per_cm3": {"300 K": 9e+19}, "seebeck_coefficient_at_that_power_factor_microvolt_per_K": {"300 K": 100}}, "gap_of_these_bands_eV": 1.5}, "ground_state": {"method": "r²SCAN+rVV10", "program": "dft", "energy_above_hull_meV_per_atom": 0, "magnetic_order": "none"}, "notes_on_the_results": {"notes": ["The bands are r²SCAN's, corrected by a fit to HSE06's own levels at 36 k-points. Near the edges the fit misses a point that is left out of it by about 3 meV, on average.", "The bands have a gap of 1.50 eV, against a gap of 1.19 eV in r²SCAN with spin–orbit coupling.", "The sums count the calculated bands' states within 1.2 eV of the band edges, with BoltzTraP2's limit on the Fermi function's argument (fd._FD_XMAX) set to 60. For the second set, our script finds the mean squared velocity at each energy in bins of 0.005 meV, on up to eight randomly shifted k-meshes.", "BoltzTraP2 interpolated the bands from 1,142 k-points that symmetry leaves distinct, and misses further points near the edges by about 1 meV. The crystal's lattice planes lie up to 15.0 Å apart, so each k-point near a band edge was put on a line of 16 across the zone, at right angles to those planes. As a check, the sums were repeated with lines of half as many, and with a Fourier series that is smoother from one line to the next, each time with other random shifts. That changes the given tables of Seebeck coefficients and conductivities by 5% or less, with a coefficient's size taken as at least 86 μV/K and at most 500. Any that it changes by over 5%, or doesn't give, is null, as is an axis's coefficient wherever its conductivity is. So is any mass or power factor that rests on one, or itself changes by over 10%, or whose best doping isn't settled.", "The undoped values hang on the gap, and the coefficient above all on the assumption that electrons and holes have the same relaxation time. At 900 K they hold only for a perfect crystal, since a real one's defects can outnumber so few carriers. At 300 and 600 K so few carriers cross the gap that they aren't given.", "The highest power factor is sought among the dopings of 10¹⁷ to 10²¹ per cm³ that give the coefficient the carriers' own sign, and leave the Fermi level within 0.5 eV of the gap. At 300 K its coefficient is under 100 μV/K in size, so the carriers' own conduction of heat would leave a poor thermoelectric."]}, "run_times": {"this_property": ["r²SCAN single point (24 atoms, 20 k-points): 8 s on 16 vCPUs (AMD EPYC).", "r²SCAN single point (24 atoms, 72 k-points): 31 s on 4 vCPUs (Intel Xeon 6975P-C).", "r²SCAN single point with band energies, 3 runs (24 atoms, 20 k-points): from 23 s (bands at 15 k-points) to 31 s (bands at 7 k-points) on 4 vCPUs, summing to 84 s.", "r²SCAN+SOC single point with band energies, 26 runs (24 atoms, 20 k-points): from 29 s (bands at 6 k-points) to 5.9 min (bands at 54 k-points) on 16 vCPUs, summing to 50 min.", "Gaussian-process model of a hybrid's correction to the bands, 3 runs: 3 to 5 s each on 4 vCPUs (AMD EPYC), summing to 12 s.", "HSE06+SOC single point with band energies, 5 runs (24 atoms, 10 k-points, bands at 6 k-points, light settings): 2.8 to 8.8 min each on 32 vCPUs, summing to 21 min.", "BoltzTraP2, band interpolation and Boltzmann transport, 3 runs (24 atoms, 18 bands): from 22 s to 39 s (both of those: 1,142 irreducible k-points) on 4 vCPUs (AMD EPYC), summing to 91 s.", "Together these used 25 vCPU-hours."]}}